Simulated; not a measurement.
{"formula": "Ce3PdPt2Sn3", "space_group": "P-62m", "property": "Bader charges", "method": {"name": "r²SCAN, with Bader's analysis of the density", "program": "our DFT code", "known_error": "In our tests on over 100 crystals, our DFT code's and VASP's mean charges of an element differed by 0.01 e in the median, and by about 0.3 e at most, in perchlorates, where our DFT code's match a calculation with all the electrons."}, "notes": ["A Bader charge is not an oxidation state: in a salt it's usually smaller, and in an alloy it also counts how the atoms share the space.", "Our own script averages the atoms' charges, and gives any maximum of the density on a bond between two like atoms of a non-metal or metalloid to those atoms.", "Electrons between the atoms, as in an electride, count as an atom's unless the density has a maximum there.", "The values leave out spin–orbit coupling.", "The remaining notes are on the crystal's structure and ground state.", "r²SCAN leaves the 4f electron of trivalent Ce at the Fermi level, which can make an insulator a metal. A partly filled 4f shell has several states in r²SCAN, and a calculation can end in one that is up to 0.1 eV per atom above the lowest.", "r²SCAN can give a metal moments that are too large, or that the real one lacks, and can choose the wrong order."], "caution": "The crystal's structure or ground state is in some doubt; see the notes after the results.", "structure": {"cell": {"a": 7.615, "c": 4.17}, "sites": [["Ce", "3f", 0.4161, 0, 0], ["Pd", "1a", 0, 0, 0], ["Pt", "2d", "1/3", "2/3", 0.5], ["Sn", "3g", 0.751, 0, 0.5]], "relaxed_in": "r²SCAN", "starting_structure": "a calculated one from the Open Quantum Materials Database"}, "values": {"mean_charges_e": {"Ce": 1.49, "Pd": -0.97, "Pt": -1.57, "Sn": -0.12}, "mean_basin_volumes_Å3": {"Ce": 20.7, "Pd": 21.2, "Pt": 27.1, "Sn": 23.9}}, "ground_state": {"method": "r²SCAN", "program": "our DFT code", "energy_above_hull_meV_per_atom": 0, "magnetic_order": "ferromagnetic", "kind_of_order_is_decided_in_this_method": false}, "notes_on_the_results": {"notes": ["The remaining notes are on the crystal's structure and ground state.", "The magnetic order is undecided, since the lowest states are too close to rank with confidence."]}, "run_times": {"this_property": ["Our DFT code, r²SCAN single point with Bader charges (9 atoms, 588 k-points, spin-polarised): 2.5 min on 4 vCPUs (AMD EPYC)."]}}